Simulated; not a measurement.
{"material": "amorphous Hf₀.₉Zn₀.₁O₁.₃₈N₀.₃₅ on GaN", "family": "amorphous insulators on GaN and silicon carbide", "design": {"channel": "GaN", "host": "Hf", "guest": "Zn", "share": 0.1, "nitrogen": 0.2}, "what": "one periodic stack of amorphous Hf₀.₉Zn₀.₁O₁.₃₈N₀.₃₅ and GaN(0001), with two interfaces", "formula": "Ga120Hf36Zn4H18N136O61", "method": "Quenched from the melt with the learned potential PET-MAD, and partly relaxed in r²SCAN with the channel's inner planes held. The barriers use this stack's line-up, HSE06 edges for the channel, and dielectric-dependent PBE0 edges for the vibrating glass. The channel is two mirrored halves, whose backs are capped with hydrogen and face each other across a gap.", "check_against_measurements": {"summary": "Barriers for holes were compared with 18 photoemission values from three groups, mostly of simple oxides on GaN. A change of insulator within one group's values was 0.63 eV off, against 1.03 eV for predicting no change, but among the metal oxides alone it was hardly better than predicting no change. Barriers for electrons failed the same check (1.6 eV off, no better than no change), and oxynitrides, the interface's own dipole and the other properties are unchecked.", "properties": {"barrier for holes": {"bar": "missed, with an error in a change of 0.63 eV, where 0.5 was allowed and predicting no change gives 1.03", "least_change_taken_as_resolved": "0.65 eV"}}, "failed": {"barrier for electrons": "an error in a change of 1.63 eV, against a bar of 0.50 and 1.60 for predicting no change"}}, "known_limit": "Against 12 measured cases on GaN and SiC, ten of this method's conduction edges were within about 0.8 eV, as often high as low. MgO's was about 3 eV too low, and that of an oxide of Al and Ti 1.5 eV too high. So a change in the barrier for electrons between insulators was no better than predicting none.", "caveats": ["By our own rule, a cell is partly crystallised if its cations' strongest Bragg peak is over half a perfect crystal's. Glassy ones have 0.15 to 0.4 of it, and some lie between.", "The hybrid's gaps of these glasses can miss those of real films by about 2 eV either way. Silica's is 9.9 eV against a measured 8.9 (Afanas'ev and Stesmans, 2000), and MgO's barriers on GaN are 2.3 eV for holes and 0.1 for electrons, against a measured 1.2 and 2.8 (Supardan and colleagues, 2019)."], "against_photoemission": "This very pair wasn't compared. In the check's HfO₂ on GaN, the barrier for holes is 0.31 eV above the median of 2 series of measurements (whose values span 1.3 eV). Nitrogen moves the valence edge, and this design may miss by another amount.", "quench_ps": 13.8, "partly_crystallised": false, "strongest_bragg_peak_of_the_cations": 0.392, "barriers_ev": {"electrons": 1.498, "holes": 0.055}, "r2scan_gap_at_one_k_point_ev": 1.818, "largest_force_left_ev_angstrom": 0.142, "structure_from_learned_potential": {"lattice_angstrom": [[9.567, 5.524, 0.0], [-9.567, 5.524, 0.0], [0.0, 0.0, 44.54]], "sites_fractional": [["Ga", 0.997, 0.4946, 0.6311], ["Ga", 0.159, 0.8319, 0.6299], ["Ga", 0.0014, 0.0018, 0.6286], ["Ga", 0.1654, 0.3343, 0.6299], ["Ga", 0.3323, 0.6665, 0.6305], ["Ga", 0.3344, 0.1683, 0.6297], ["Ga", 0.4978, 0.5014, 0.6286], ["Ga", 0.6647, 0.8311, 0.6262], ["Ga", 0.4937, 0.9983, 0.6296], ["Ga", 0.665, 0.3289, 0.6314], ["Ga", 0.8304, 0.6626, 0.6293], ["Ga", 0.8306, 0.162, 0.6301], ["N", 0.1625, 0.6649, 0.6167], ["N", 0.3264, 0.998, 0.6154], ["N", 0.168, 0.169, 0.6155], ["N", 0.3309, 0.5, 0.6154], ["N", 0.4972, 0.8337, 0.615], ["N", 0.5011, 0.3345, 0.6159], ["N", 0.666, 0.6642, 0.6142], ["N", 0.8336, 0.9997, 0.6149], ["N", 0.6639, 0.1628, 0.6161], ["N", 0.8318, 0.4955, 0.6159], ["N", 0.9949, 0.8318, 0.6156], ["N", 0.997, 0.3288, 0.6157], ["Ga", 0.1659, 0.6661, 0.5722], ["Ga", 0.3322, 0.9997, 0.5715], ["Ga", 0.1674, 0.1675, 0.5716], ["Ga", 0.333, 0.5001, 0.5715], ["Ga", 0.4989, 0.8335, 0.5713], ["Ga", 0.5006, 0.3334, 0.5718], ["Ga", 0.6669, 0.6659, 0.5708], ["Ga", 0.8339, 0.0008, 0.5711], ["Ga", 0.6664, 0.1663, 0.5719], ["Ga", 0.8333, 0.4989, 0.572], ["Ga", 0.9994, 0.833, 0.5714], ["Ga", 0.9997, 0.3329, 0.5717], ["N", 0.0, 0.5, 0.5573], ["N", 0.1667, 0.8333, 0.5573], ["N", 0.0, 0.0, 0.5573], ["N", 0.1667, 0.3333, 0.5573], ["N", 0.3333, 0.6667, 0.5573], ["N", 0.3333, 0.1667, 0.5573], ["N", 0.5, 0.5, 0.5573], ["N", 0.6667, 0.8333, 0.5573], ["N", 0.5, 0.0, 0.5573], ["N", 0.6667, 0.3333, 0.5573], ["N", 0.8333, 0.6667, 0.5573], ["N", 0.8333, 0.1667, 0.5573], ["Ga", 0.0, 0.5, 0.5133], ["Ga", 0.1667, 0.8333, 0.5133], ["Ga", 0.0, 0.0, 0.5133], ["Ga", 0.1667, 0.3333, 0.5133], ["Ga", 0.3333, 0.6667, 0.5133], ["Ga", 0.3333, 0.1667, 0.5133], ["Ga", 0.5, 0.5, 0.5133], ["Ga", 0.6667, 0.8333, 0.5133], ["Ga", 0.5, 0.0, 0.5133], ["Ga", 0.6667, 0.3333, 0.5133], ["Ga", 0.8333, 0.6667, 0.5133], ["Ga", 0.8333, 0.1667, 0.5133], ["N", 0.1667, 0.6667, 0.4989], ["N", 0.3333, 1.0, 0.4989], ["N", 0.1667, 0.1667, 0.4989], ["N", 0.3333, 0.5, 0.4989], ["N", 0.5, 0.8333, 0.4989], ["N", 0.5, 0.3333, 0.4989], ["N", 0.6667, 0.6667, 0.4989], ["N", 0.8333, 1.0, 0.4989], ["N", 0.6667, 0.1667, 0.4989], ["N", 0.8333, 0.5, 0.4989], ["N", 0.0, 0.8333, 0.4989], ["N", 1.0, 0.3333, 0.4989], ["Ga", 0.1667, 0.6667, 0.455], ["Ga", 0.3333, 1.0, 0.455], ["Ga", 0.1667, 0.1667, 0.455], ["Ga", 0.3333, 0.5, 0.455], ["Ga", 0.5, 0.8333, 0.455], ["Ga", 0.5, 0.3333, 0.455], ["Ga", 0.6667, 0.6667, 0.455], ["Ga", 0.8333, 1.0, 0.455], ["Ga", 0.6667, 0.1667, 0.455], ["Ga", 0.8333, 0.5, 0.455], ["Ga", 0.0, 0.8333, 0.455], ["Ga", 1.0, 0.3333, 0.455], ["N", 0.0, 0.5, 0.4406], ["N", 0.1667, 0.8333, 0.4406], ["N", 0.0, 0.0, 0.4406], ["N", 0.1667, 0.3333, 0.4406], ["N", 0.3333, 0.6667, 0.4406], ["N", 0.3333, 0.1667, 0.4406], ["N", 0.5, 0.5, 0.4406], ["N", 0.6667, 0.8333, 0.4406], ["N", 0.5, 0.0, 0.4406], ["N", 0.6667, 0.3333, 0.4406], ["N", 0.8333, 0.6667, 0.4406], ["N", 0.8333, 0.1667, 0.4406], ["Ga", 0.0, 0.5, 0.3967], ["Ga", 0.1667, 0.8333, 0.3967], ["Ga", 0.0, 0.0, 0.3967], ["Ga", 0.1667, 0.3333, 0.3967], ["Ga", 0.3333, 0.6667, 0.3967], ["Ga", 0.3333, 0.1667, 0.3967], ["Ga", 0.5, 0.5, 0.3967], ["Ga", 0.6667, 0.8333, 0.3967], ["Ga", 0.5, 0.0, 0.3967], ["Ga", 0.6667, 0.3333, 0.3967], ["Ga", 0.8333, 0.6667, 0.3967], ["Ga", 0.8333, 0.1667, 0.3967], ["N", 0.1667, 0.6667, 0.3823], ["N", 0.3333, 1.0, 0.3823], ["N", 0.1667, 0.1667, 0.3823], ["N", 0.3333, 0.5, 0.3823], ["N", 0.5, 0.8333, 0.3823], ["N", 0.5, 0.3333, 0.3823], ["N", 0.6667, 0.6667, 0.3823], ["N", 0.8333, 1.0, 0.3823], ["N", 0.6667, 0.1667, 0.3823], ["N", 0.8333, 0.5, 0.3823], ["N", 0.0, 0.8333, 0.3823], ["N", 1.0, 0.3333, 0.3823], ["H", 0.3333, 1.0, 0.3594], ["H", 0.1667, 0.1667, 0.3594], ["H", 0.3333, 0.5, 0.3594], ["H", 0.5, 0.8333, 0.3594], ["H", 0.6667, 0.6667, 0.3594], ["H", 0.6667, 0.1667, 0.3594], ["H", 0.8333, 0.5, 0.3594], ["H", 0.0, 0.8333, 0.3594], ["H", 1.0, 0.3333, 0.3594], ["Ga", 0.9963, 0.5024, 0.999], ["Ga", 0.1649, 0.833, 0.9997], ["Ga", 0.9981, 0.0019, 0.0021], ["Ga", 0.1645, 0.3355, 0.002], ["Ga", 0.3349, 0.6727, 0.002], ["Ga", 0.3274, 0.1678, 0.9989], ["Ga", 0.4964, 0.5024, 0.0006], ["Ga", 0.6694, 0.8403, 0.0007], ["Ga", 0.4968, 0.0059, 0.0025], ["Ga", 0.6619, 0.3366, 0.9982], ["Ga", 0.8297, 0.6704, 0.0001], ["Ga", 0.8324, 0.173, 0.9991], ["N", 0.1639, 0.6667, 0.0143], ["N", 0.3271, 0.0016, 0.0142], ["N", 0.165, 0.1687, 0.015], ["N", 0.3319, 0.5034, 0.0151], ["N", 0.5023, 0.84, 0.0148], ["N", 0.4952, 0.3339, 0.0134], ["N", 0.6642, 0.6702, 0.014], ["N", 0.8339, 0.007, 0.015], ["N", 0.6644, 0.1733, 0.0146], ["N", 0.8288, 0.5025, 0.0134], ["N", 0.9984, 0.8335, 0.0142], ["N", 0.9987, 0.3384, 0.0141], ["Ga", 0.1657, 0.6662, 0.0583], ["Ga", 0.332, 0.0002, 0.0584], ["Ga", 0.1671, 0.1669, 0.0587], ["Ga", 0.3334, 0.5003, 0.0588], ["Ga", 0.5008, 0.8343, 0.0588], ["Ga", 0.4997, 0.3329, 0.0578], ["Ga", 0.6666, 0.6672, 0.0583], ["Ga", 0.8334, 0.0014, 0.0586], ["Ga", 0.6671, 0.1683, 0.0583], ["Ga", 0.8325, 0.4998, 0.0578], ["Ga", 1.0, 0.833, 0.0584], ["Ga", 0.9994, 0.334, 0.0582], ["N", 0.0, 0.5, 0.0727], ["N", 0.1667, 0.8333, 0.0727], ["N", 0.0, 0.0, 0.0727], ["N", 0.1667, 0.3333, 0.0727], ["N", 0.3333, 0.6667, 0.0727], ["N", 0.3333, 0.1667, 0.0727], ["N", 0.5, 0.5, 0.0727], ["N", 0.6667, 0.8333, 0.0727], ["N", 0.5, 0.0, 0.0727], ["N", 0.6667, 0.3333, 0.0727], ["N", 0.8333, 0.6667, 0.0727], ["N", 0.8333, 0.1667, 0.0727], ["Ga", 0.0, 0.5, 0.1166], ["Ga", 0.1667, 0.8333, 0.1166], ["Ga", 0.0, 0.0, 0.1166], ["Ga", 0.1667, 0.3333, 0.1166], ["Ga", 0.3333, 0.6667, 0.1166], ["Ga", 0.3333, 0.1667, 0.1166], ["Ga", 0.5, 0.5, 0.1166], ["Ga", 0.6667, 0.8333, 0.1166], ["Ga", 0.5, 0.0, 0.1166], ["Ga", 0.6667, 0.3333, 0.1166], ["Ga", 0.8333, 0.6667, 0.1166], ["Ga", 0.8333, 0.1667, 0.1166], ["N", 0.1667, 0.6667, 0.131], ["N", 0.3333, 1.0, 0.131], ["N", 0.1667, 0.1667, 0.131], ["N", 0.3333, 0.5, 0.131], ["N", 0.5, 0.8333, 0.131], ["N", 0.5, 0.3333, 0.131], ["N", 0.6667, 0.6667, 0.131], ["N", 0.8333, 1.0, 0.131], ["N", 0.6667, 0.1667, 0.131], ["N", 0.8333, 0.5, 0.131], ["N", 0.0, 0.8333, 0.131], ["N", 1.0, 0.3333, 0.131], ["Ga", 0.1667, 0.6667, 0.1749], ["Ga", 0.3333, 1.0, 0.1749], ["Ga", 0.1667, 0.1667, 0.1749], ["Ga", 0.3333, 0.5, 0.1749], ["Ga", 0.5, 0.8333, 0.1749], ["Ga", 0.5, 0.3333, 0.1749], ["Ga", 0.6667, 0.6667, 0.1749], ["Ga", 0.8333, 1.0, 0.1749], ["Ga", 0.6667, 0.1667, 0.1749], ["Ga", 0.8333, 0.5, 0.1749], ["Ga", 0.0, 0.8333, 0.1749], ["Ga", 1.0, 0.3333, 0.1749], ["N", 0.0, 0.5, 0.1893], ["N", 0.1667, 0.8333, 0.1893], ["N", 0.0, 0.0, 0.1893], ["N", 0.1667, 0.3333, 0.1893], ["N", 0.3333, 0.6667, 0.1893], ["N", 0.3333, 0.1667, 0.1893], ["N", 0.5, 0.5, 0.1893], ["N", 0.6667, 0.8333, 0.1893], ["N", 0.5, 0.0, 0.1893], ["N", 0.6667, 0.3333, 0.1893], ["N", 0.8333, 0.6667, 0.1893], ["N", 0.8333, 0.1667, 0.1893], ["Ga", 0.0, 0.5, 0.2332], ["Ga", 0.1667, 0.8333, 0.2332], ["Ga", 0.0, 0.0, 0.2332], ["Ga", 0.1667, 0.3333, 0.2332], ["Ga", 0.3333, 0.6667, 0.2332], ["Ga", 0.3333, 0.1667, 0.2332], ["Ga", 0.5, 0.5, 0.2332], ["Ga", 0.6667, 0.8333, 0.2332], ["Ga", 0.5, 0.0, 0.2332], ["Ga", 0.6667, 0.3333, 0.2332], ["Ga", 0.8333, 0.6667, 0.2332], ["Ga", 0.8333, 0.1667, 0.2332], ["N", 0.1667, 0.6667, 0.2476], ["N", 0.3333, 1.0, 0.2476], ["N", 0.1667, 0.1667, 0.2476], ["N", 0.3333, 0.5, 0.2476], ["N", 0.5, 0.8333, 0.2476], ["N", 0.5, 0.3333, 0.2476], ["N", 0.6667, 0.6667, 0.2476], ["N", 0.8333, 1.0, 0.2476], ["N", 0.6667, 0.1667, 0.2476], ["N", 0.8333, 0.5, 0.2476], ["N", 0.0, 0.8333, 0.2476], ["N", 1.0, 0.3333, 0.2476], ["H", 0.3333, 1.0, 0.2705], ["H", 0.1667, 0.1667, 0.2705], ["H", 0.3333, 0.5, 0.2705], ["H", 0.5, 0.8333, 0.2705], ["H", 0.6667, 0.6667, 0.2705], ["H", 0.6667, 0.1667, 0.2705], ["H", 0.8333, 0.5, 0.2705], ["H", 0.0, 0.8333, 0.2705], ["H", 1.0, 0.3333, 0.2705], ["Hf", 0.6754, 0.4378, 0.7616], ["Zn", 0.6178, 0.3219, 0.8654], ["Zn", 0.4122, 0.5169, 0.7554], ["O", 0.9847, 0.1039, 0.7234], ["Hf", 0.3151, 0.5114, 0.9356], ["O", 0.865, 0.9365, 0.7828], ["Hf", 0.5686, 0.7254, 0.8754], ["Hf", 0.1886, 0.9318, 0.8772], ["Hf", 0.5179, 0.6898, 0.6973], ["O", 0.6178, 0.2613, 0.7868], ["O", 0.8276, 0.6843, 0.9569], ["O", 0.7766, 0.1276, 0.7806], ["O", 0.8233, 0.1425, 0.6733], ["O", 0.5437, 0.33, 0.7252], ["O", 0.8519, 0.0987, 0.841], ["O", 0.0049, 0.0016, 0.9604], ["Hf", 0.8254, 0.3005, 0.6969], ["O", 0.2381, 0.1211, 0.8952], ["O", 0.0572, 0.6923, 0.8853], ["O", 0.4866, 0.0106, 0.9604], ["O", 0.9655, 0.3607, 0.8999], ["O", 0.6726, 0.8272, 0.6675], ["O", 0.2008, 0.7074, 0.7801], ["N", 0.3962, 0.9434, 0.7285], ["Zn", 0.0343, 0.5386, 0.7623], ["O", 0.0673, 0.8193, 0.7441], ["Hf", 0.36, 0.3482, 0.8743], ["O", 0.3366, 0.5556, 0.7914], ["Hf", 0.8059, 0.2926, 0.8099], ["O", 0.5898, 0.8141, 0.7842], ["N", 0.6387, 0.1777, 0.8429], ["O", 0.3512, 0.6045, 0.7265], ["O", 0.1787, 0.3343, 0.9602], ["Hf", 0.1655, 0.479, 0.7036], ["Hf", 0.2548, 0.8983, 0.7635], ["O", 0.2097, 0.3388, 0.9055], ["Hf", 0.1064, 0.5481, 0.8748], ["O", 0.2804, 0.0696, 0.7874], ["Hf", 0.2974, 0.8104, 0.6928], ["N", 0.9455, 0.0745, 0.9076], ["O", 0.7235, 0.7067, 0.9011], ["Hf", 0.4582, 0.1261, 0.8153], ["N", 0.4672, 0.3966, 0.7779], ["Hf", 0.975, 0.2106, 0.7597], ["N", 0.3404, 0.6701, 0.6729], ["O", 0.2406, 0.6094, 0.909], ["O", 0.1389, 0.2401, 0.7854], ["Hf", 0.4721, 0.1428, 0.7028], ["O", 0.7001, 0.8728, 0.9591], ["O", 0.2774, 0.1107, 0.7261], ["Hf", 0.7459, 0.9264, 0.817], ["Hf", 0.5309, 0.0036, 0.8739], ["Hf", 0.3757, 0.7452, 0.8068], ["N", 0.2383, 0.6143, 0.8401], ["Hf", 0.8142, 0.3327, 0.9304], ["O", 0.7349, 0.7763, 0.8456], ["Hf", 0.7376, 0.7807, 0.7551], ["O", 0.235, 0.3297, 0.7286], ["O", 0.451, 0.9925, 0.6704], ["N", 0.8123, 0.1887, 0.9578], ["O", 0.1563, 0.8026, 0.9581], ["O", 0.0111, 0.3713, 0.7894], ["Hf", 0.584, 0.9898, 0.7537], ["N", 0.6585, 0.3153, 0.6743], ["Hf", 0.1745, 0.175, 0.6962], ["Hf", 0.9782, 0.7192, 0.7072], ["O", 0.0233, 0.8562, 0.8487], ["O", 0.1278, 0.6487, 0.7149], ["Hf", 0.8643, 0.702, 0.8686], ["O", 0.6451, 0.3494, 0.9553], ["Zn", 0.3169, 0.8046, 0.9344], ["O", 0.3505, 0.6801, 0.9607], ["O", 0.9763, 0.3816, 0.8441], ["O", 0.8589, 0.8175, 0.717], ["Hf", 0.9815, 0.2152, 0.8736], ["O", 0.3098, 0.1586, 0.9564], ["N", 0.4453, 0.9518, 0.7894], ["O", 0.01, 0.0192, 0.6705], ["O", 0.8125, 0.5244, 0.9091], ["O", 0.9662, 0.5068, 0.957], ["N", 0.4473, 0.2947, 0.8381], ["O", 0.4533, 0.5386, 0.8478], ["O", 0.3456, 0.9772, 0.8478], ["Hf", 0.4497, 0.1468, 0.9267], ["O", 0.9931, 0.8437, 0.9093], ["Hf", 0.6241, 0.5064, 0.927], ["O", 0.8265, 0.64, 0.6709], ["Hf", 0.6486, 0.0156, 0.9387], ["O", 0.8513, 0.4657, 0.7838], ["N", 0.5112, 0.3323, 0.9014], ["Hf", 0.1393, 0.1634, 0.932], ["O", 0.4637, 0.5469, 0.9037], ["O", 0.66, 0.1614, 0.7243], ["N", 0.5981, 0.8872, 0.9009], ["O", 0.9913, 0.454, 0.6721], ["O", 0.5988, 0.5989, 0.7268], ["Hf", 0.1705, 0.4235, 0.8175], ["Hf", 0.561, 0.491, 0.8195], ["O", 0.1374, 0.8226, 0.673], ["Hf", 0.2906, 0.2297, 0.7636], ["N", 0.3567, 0.9516, 0.9051], ["Hf", 0.8504, 0.8895, 0.9292], ["O", 0.1719, 0.3361, 0.6723], ["O", 0.1661, 0.2916, 0.8502], ["O", 0.8166, 0.5274, 0.7237], ["N", 0.6514, 0.8782, 0.7257], ["O", 0.5375, 0.8504, 0.8419], ["N", 0.6405, 0.1612, 0.9087], ["N", 0.9855, 0.3638, 0.73], ["O", 0.7092, 0.6189, 0.7831], ["Hf", 0.8263, 0.9667, 0.6956], ["O", 0.337, 0.1786, 0.6718], ["Hf", 0.6525, 0.4847, 0.693], ["Hf", 0.9855, 0.6786, 0.9341], ["O", 0.4892, 0.5084, 0.9587], ["O", 0.5169, 0.5285, 0.6707], ["O", 0.7344, 0.5231, 0.8457]]}, "structure_after_r2scan": {"lattice_angstrom": [[9.567, 5.524, 0.0], [-9.567, 5.524, 0.0], [0.0, 0.0, 44.54]], "sites_fractional": [["Ga", 0.0004, 0.4933, 0.6315], ["Ga", 0.1636, 0.8294, 0.6303], ["Ga", 0.0052, 0.0003, 0.6278], ["Ga", 0.1675, 0.3315, 0.6298], ["Ga", 0.337, 0.6643, 0.6313], ["Ga", 0.3377, 0.1664, 0.6296], ["Ga", 0.5006, 0.4994, 0.6286], ["Ga", 0.669, 0.8303, 0.6264], ["Ga", 0.4966, 0.9959, 0.63], ["Ga", 0.667, 0.326, 0.6317], ["Ga", 0.8328, 0.6604, 0.6292], ["Ga", 0.8337, 0.1617, 0.6306], ["N", 0.1668, 0.6631, 0.6168], ["N", 0.3295, 0.996, 0.6154], ["N", 0.1717, 0.1677, 0.615], ["N", 0.3337, 0.4978, 0.6154], ["N", 0.5012, 0.8323, 0.6152], ["N", 0.5035, 0.333, 0.6157], ["N", 0.6687, 0.6628, 0.6141], ["N", 0.8372, 0.9997, 0.6148], ["N", 0.6664, 0.1604, 0.6161], ["N", 0.8345, 0.4935, 0.6159], ["N", 0.9989, 0.8294, 0.6157], ["N", 0.9994, 0.3277, 0.6157], ["Ga", 0.1665, 0.6658, 0.5725], ["Ga", 0.3326, 0.9994, 0.5717], ["Ga", 0.1681, 0.1677, 0.5715], ["Ga", 0.3333, 0.5, 0.5717], ["Ga", 0.4993, 0.8333, 0.5716], ["Ga", 0.5009, 0.3334, 0.5719], ["Ga", 0.6671, 0.6657, 0.5709], ["Ga", 0.8341, 0.001, 0.5712], ["Ga", 0.6667, 0.166, 0.5722], ["Ga", 0.8335, 0.4984, 0.5722], ["Ga", 0.9999, 0.8324, 0.5716], ["Ga", 0.9998, 0.3327, 0.572], ["N", 0.0, 0.5, 0.5573], ["N", 0.1667, 0.8333, 0.5573], ["N", 0.0, 0.0, 0.5573], ["N", 0.1667, 0.3333, 0.5573], ["N", 0.3333, 0.6667, 0.5573], ["N", 0.3333, 0.1667, 0.5573], ["N", 0.5, 0.5, 0.5573], ["N", 0.6667, 0.8333, 0.5573], ["N", 0.5, 0.0, 0.5573], ["N", 0.6667, 0.3333, 0.5573], ["N", 0.8333, 0.6667, 0.5573], ["N", 0.8333, 0.1667, 0.5573], ["Ga", 0.0, 0.5, 0.5133], ["Ga", 0.1667, 0.8333, 0.5133], ["Ga", 0.0, 0.0, 0.5133], ["Ga", 0.1667, 0.3333, 0.5133], ["Ga", 0.3333, 0.6667, 0.5133], ["Ga", 0.3333, 0.1667, 0.5133], ["Ga", 0.5, 0.5, 0.5133], ["Ga", 0.6667, 0.8333, 0.5133], ["Ga", 0.5, 0.0, 0.5133], ["Ga", 0.6667, 0.3333, 0.5133], ["Ga", 0.8333, 0.6667, 0.5133], ["Ga", 0.8333, 0.1667, 0.5133], ["N", 0.1667, 0.6667, 0.4989], ["N", 0.3333, 1.0, 0.4989], ["N", 0.1667, 0.1667, 0.4989], ["N", 0.3333, 0.5, 0.4989], ["N", 0.5, 0.8333, 0.4989], ["N", 0.5, 0.3333, 0.4989], ["N", 0.6667, 0.6667, 0.4989], ["N", 0.8333, 1.0, 0.4989], ["N", 0.6667, 0.1667, 0.4989], ["N", 0.8333, 0.5, 0.4989], ["N", 0.0, 0.8333, 0.4989], ["N", 1.0, 0.3333, 0.4989], ["Ga", 0.1667, 0.6667, 0.455], ["Ga", 0.3333, 1.0, 0.455], ["Ga", 0.1667, 0.1667, 0.455], ["Ga", 0.3333, 0.5, 0.455], ["Ga", 0.5, 0.8333, 0.455], ["Ga", 0.5, 0.3333, 0.455], ["Ga", 0.6667, 0.6667, 0.455], ["Ga", 0.8333, 1.0, 0.455], ["Ga", 0.6667, 0.1667, 0.455], ["Ga", 0.8333, 0.5, 0.455], ["Ga", 0.0, 0.8333, 0.455], ["Ga", 1.0, 0.3333, 0.455], ["N", 0.0, 0.5, 0.4406], ["N", 0.1667, 0.8333, 0.4406], ["N", 0.0, 0.0, 0.4406], ["N", 0.1667, 0.3333, 0.4406], ["N", 0.3333, 0.6667, 0.4406], ["N", 0.3333, 0.1667, 0.4406], ["N", 0.5, 0.5, 0.4406], ["N", 0.6667, 0.8333, 0.4406], ["N", 0.5, 0.0, 0.4406], ["N", 0.6667, 0.3333, 0.4406], ["N", 0.8333, 0.6667, 0.4406], ["N", 0.8333, 0.1667, 0.4406], ["Ga", 0.0, 0.5, 0.3967], ["Ga", 0.1667, 0.8333, 0.3967], ["Ga", 0.0, 0.0, 0.3967], ["Ga", 0.1667, 0.3333, 0.3967], ["Ga", 0.3333, 0.6667, 0.3967], ["Ga", 0.3333, 0.1667, 0.3967], ["Ga", 0.5, 0.5, 0.3967], ["Ga", 0.6667, 0.8333, 0.3967], ["Ga", 0.5, 0.0, 0.3967], ["Ga", 0.6667, 0.3333, 0.3967], ["Ga", 0.8333, 0.6667, 0.3967], ["Ga", 0.8333, 0.1667, 0.3967], ["N", 0.1667, 0.6667, 0.3823], ["N", 0.3333, 1.0, 0.3823], ["N", 0.1667, 0.1667, 0.3823], ["N", 0.3333, 0.5, 0.3823], ["N", 0.5, 0.8333, 0.3823], ["N", 0.5, 0.3333, 0.3823], ["N", 0.6667, 0.6667, 0.3823], ["N", 0.8333, 1.0, 0.3823], ["N", 0.6667, 0.1667, 0.3823], ["N", 0.8333, 0.5, 0.3823], ["N", 0.0, 0.8333, 0.3823], ["N", 1.0, 0.3333, 0.3823], ["H", 0.3333, 1.0, 0.3594], ["H", 0.1667, 0.1667, 0.3594], ["H", 0.3333, 0.5, 0.3594], ["H", 0.5, 0.8333, 0.3594], ["H", 0.6667, 0.6667, 0.3594], ["H", 0.6667, 0.1667, 0.3594], ["H", 0.8333, 0.5, 0.3594], ["H", 0.0, 0.8333, 0.3594], ["H", 1.0, 0.3333, 0.3594], ["Ga", 0.9979, 0.5016, 0.9992], ["Ga", 0.1664, 0.8322, 0.9995], ["Ga", 0.9981, 0.0006, 0.0009], ["Ga", 0.1656, 0.3338, 0.0015], ["Ga", 0.3366, 0.6713, 0.002], ["Ga", 0.3298, 0.1668, 0.9996], ["Ga", 0.498, 0.5013, 0.0003], ["Ga", 0.6704, 0.8391, 0.0002], ["Ga", 0.4978, 0.0062, 0.0027], ["Ga", 0.6634, 0.336, 0.9982], ["Ga", 0.8305, 0.669, 0.9998], ["Ga", 0.8329, 0.1706, 0.9989], ["N", 0.1658, 0.6661, 0.0145], ["N", 0.3277, 0.0001, 0.0148], ["N", 0.1652, 0.1667, 0.0148], ["N", 0.3332, 0.5017, 0.0151], ["N", 0.5038, 0.8398, 0.0148], ["N", 0.497, 0.3337, 0.0138], ["N", 0.6652, 0.6694, 0.014], ["N", 0.835, 0.0052, 0.015], ["N", 0.6661, 0.1732, 0.0149], ["N", 0.8303, 0.5019, 0.0137], ["N", 0.9995, 0.833, 0.0139], ["N", 0.9999, 0.337, 0.014], ["Ga", 0.166, 0.6662, 0.0582], ["Ga", 0.332, 0.9999, 0.0585], ["Ga", 0.1667, 0.1665, 0.0584], ["Ga", 0.3334, 0.5, 0.0586], ["Ga", 0.5012, 0.8344, 0.0586], ["Ga", 0.5, 0.3331, 0.0578], ["Ga", 0.6667, 0.6672, 0.0581], ["Ga", 0.8337, 0.0012, 0.0583], ["Ga", 0.6674, 0.1684, 0.0582], ["Ga", 0.8326, 0.4998, 0.0577], ["Ga", 0.0, 0.8331, 0.058], ["Ga", 0.9996, 0.3338, 0.0579], ["N", 0.0, 0.5, 0.0727], ["N", 0.1667, 0.8333, 0.0727], ["N", 0.0, 0.0, 0.0727], ["N", 0.1667, 0.3333, 0.0727], ["N", 0.3333, 0.6667, 0.0727], ["N", 0.3333, 0.1667, 0.0727], ["N", 0.5, 0.5, 0.0727], ["N", 0.6667, 0.8333, 0.0727], ["N", 0.5, 0.0, 0.0727], ["N", 0.6667, 0.3333, 0.0727], ["N", 0.8333, 0.6667, 0.0727], ["N", 0.8333, 0.1667, 0.0727], ["Ga", 0.0, 0.5, 0.1166], ["Ga", 0.1667, 0.8333, 0.1166], ["Ga", 0.0, 0.0, 0.1166], ["Ga", 0.1667, 0.3333, 0.1166], ["Ga", 0.3333, 0.6667, 0.1166], ["Ga", 0.3333, 0.1667, 0.1166], ["Ga", 0.5, 0.5, 0.1166], ["Ga", 0.6667, 0.8333, 0.1166], ["Ga", 0.5, 0.0, 0.1166], ["Ga", 0.6667, 0.3333, 0.1166], ["Ga", 0.8333, 0.6667, 0.1166], ["Ga", 0.8333, 0.1667, 0.1166], ["N", 0.1667, 0.6667, 0.131], ["N", 0.3333, 1.0, 0.131], ["N", 0.1667, 0.1667, 0.131], ["N", 0.3333, 0.5, 0.131], ["N", 0.5, 0.8333, 0.131], ["N", 0.5, 0.3333, 0.131], ["N", 0.6667, 0.6667, 0.131], ["N", 0.8333, 1.0, 0.131], ["N", 0.6667, 0.1667, 0.131], ["N", 0.8333, 0.5, 0.131], ["N", 0.0, 0.8333, 0.131], ["N", 1.0, 0.3333, 0.131], ["Ga", 0.1667, 0.6667, 0.1749], ["Ga", 0.3333, 1.0, 0.1749], ["Ga", 0.1667, 0.1667, 0.1749], ["Ga", 0.3333, 0.5, 0.1749], ["Ga", 0.5, 0.8333, 0.1749], ["Ga", 0.5, 0.3333, 0.1749], ["Ga", 0.6667, 0.6667, 0.1749], ["Ga", 0.8333, 1.0, 0.1749], ["Ga", 0.6667, 0.1667, 0.1749], ["Ga", 0.8333, 0.5, 0.1749], ["Ga", 0.0, 0.8333, 0.1749], ["Ga", 1.0, 0.3333, 0.1749], ["N", 0.0, 0.5, 0.1893], ["N", 0.1667, 0.8333, 0.1893], ["N", 0.0, 0.0, 0.1893], ["N", 0.1667, 0.3333, 0.1893], ["N", 0.3333, 0.6667, 0.1893], ["N", 0.3333, 0.1667, 0.1893], ["N", 0.5, 0.5, 0.1893], ["N", 0.6667, 0.8333, 0.1893], ["N", 0.5, 0.0, 0.1893], ["N", 0.6667, 0.3333, 0.1893], ["N", 0.8333, 0.6667, 0.1893], ["N", 0.8333, 0.1667, 0.1893], ["Ga", 0.0, 0.5, 0.2332], ["Ga", 0.1667, 0.8333, 0.2332], ["Ga", 0.0, 0.0, 0.2332], ["Ga", 0.1667, 0.3333, 0.2332], ["Ga", 0.3333, 0.6667, 0.2332], ["Ga", 0.3333, 0.1667, 0.2332], ["Ga", 0.5, 0.5, 0.2332], ["Ga", 0.6667, 0.8333, 0.2332], ["Ga", 0.5, 0.0, 0.2332], ["Ga", 0.6667, 0.3333, 0.2332], ["Ga", 0.8333, 0.6667, 0.2332], ["Ga", 0.8333, 0.1667, 0.2332], ["N", 0.1667, 0.6667, 0.2476], ["N", 0.3333, 1.0, 0.2476], ["N", 0.1667, 0.1667, 0.2476], ["N", 0.3333, 0.5, 0.2476], ["N", 0.5, 0.8333, 0.2476], ["N", 0.5, 0.3333, 0.2476], ["N", 0.6667, 0.6667, 0.2476], ["N", 0.8333, 1.0, 0.2476], ["N", 0.6667, 0.1667, 0.2476], ["N", 0.8333, 0.5, 0.2476], ["N", 0.0, 0.8333, 0.2476], ["N", 1.0, 0.3333, 0.2476], ["H", 0.3333, 1.0, 0.2705], ["H", 0.1667, 0.1667, 0.2705], ["H", 0.3333, 0.5, 0.2705], ["H", 0.5, 0.8333, 0.2705], ["H", 0.6667, 0.6667, 0.2705], ["H", 0.6667, 0.1667, 0.2705], ["H", 0.8333, 0.5, 0.2705], ["H", 0.0, 0.8333, 0.2705], ["H", 1.0, 0.3333, 0.2705], ["Hf", 0.7003, 0.4614, 0.7602], ["Zn", 0.6346, 0.3216, 0.8681], ["Zn", 0.4561, 0.5802, 0.7624], ["O", 0.0046, 0.0988, 0.7237], ["Hf", 0.3216, 0.507, 0.9354], ["O", 0.8902, 0.9681, 0.7808], ["Hf", 0.5888, 0.7316, 0.874], ["Hf", 0.2111, 0.9263, 0.8773], ["Hf", 0.5379, 0.6915, 0.6978], ["O", 0.6401, 0.3132, 0.7938], ["O", 0.8269, 0.6786, 0.9571], ["O", 0.7777, 0.1302, 0.7821], ["O", 0.8321, 0.1457, 0.6735], ["O", 0.5446, 0.3296, 0.7271], ["O", 0.8713, 0.1023, 0.8406], ["O", 0.0015, 0.0002, 0.9593], ["Hf", 0.8429, 0.3099, 0.6991], ["O", 0.2582, 0.1051, 0.8995], ["O", 0.071, 0.699, 0.8864], ["O", 0.486, 0.0138, 0.9612], ["O", 0.9708, 0.3535, 0.8997], ["O", 0.689, 0.8286, 0.6673], ["O", 0.2096, 0.755, 0.7879], ["N", 0.4105, 0.9428, 0.7284], ["Zn", 0.0521, 0.6191, 0.7647], ["O", 0.0802, 0.8038, 0.7446], ["Hf", 0.3793, 0.3676, 0.8731], ["O", 0.3272, 0.5844, 0.7906], ["Hf", 0.8256, 0.3084, 0.8096], ["O", 0.6089, 0.8134, 0.7822], ["N", 0.6586, 0.1824, 0.8433], ["O", 0.3751, 0.6165, 0.7274], ["O", 0.184, 0.3311, 0.9601], ["Hf", 0.1818, 0.4702, 0.7052], ["Hf", 0.2782, 0.9345, 0.7625], ["O", 0.2257, 0.333, 0.9055], ["Hf", 0.1097, 0.5482, 0.8757], ["O", 0.3206, 0.1105, 0.7857], ["Hf", 0.3069, 0.8005, 0.6946], ["N", 0.9698, 0.0767, 0.905], ["O", 0.7312, 0.7014, 0.8996], ["Hf", 0.4783, 0.1353, 0.8162], ["N", 0.4971, 0.4404, 0.7781], ["Hf", 0.9866, 0.1991, 0.7617], ["N", 0.3549, 0.667, 0.6734], ["O", 0.2347, 0.5987, 0.9112], ["O", 0.1759, 0.268, 0.7819], ["Hf", 0.4827, 0.1404, 0.7025], ["O", 0.6984, 0.8699, 0.959], ["O", 0.2879, 0.1046, 0.7268], ["Hf", 0.7576, 0.9374, 0.8155], ["Hf", 0.5569, 0.0099, 0.8737], ["Hf", 0.3734, 0.7641, 0.8104], ["N", 0.2513, 0.621, 0.8433], ["Hf", 0.8231, 0.331, 0.9304], ["O", 0.7599, 0.791, 0.8444], ["Hf", 0.7726, 0.7986, 0.7538], ["O", 0.2637, 0.3392, 0.7238], ["O", 0.4545, 0.9849, 0.6706], ["N", 0.8132, 0.1791, 0.9576], ["O", 0.1587, 0.8013, 0.9581], ["O", 0.014, 0.3569, 0.7899], ["Hf", 0.5981, 0.991, 0.7526], ["N", 0.6568, 0.3074, 0.6742], ["Hf", 0.1841, 0.1703, 0.696], ["Hf", 0.9867, 0.7123, 0.7054], ["O", 0.0512, 0.867, 0.8482], ["O", 0.1396, 0.6393, 0.7169], ["Hf", 0.8846, 0.7184, 0.8668], ["O", 0.6511, 0.349, 0.9559], ["Zn", 0.3157, 0.7943, 0.9347], ["O", 0.3571, 0.6761, 0.9611], ["O", 0.9903, 0.3916, 0.8433], ["O", 0.8865, 0.8243, 0.7155], ["Hf", 0.9992, 0.218, 0.873], ["O", 0.317, 0.1559, 0.9578], ["N", 0.4666, 0.9719, 0.7882], ["O", 0.0208, 0.0191, 0.6691], ["O", 0.8211, 0.5155, 0.9106], ["O", 0.9707, 0.5053, 0.9578], ["N", 0.4604, 0.2966, 0.8398], ["O", 0.4854, 0.5466, 0.8458], ["O", 0.3667, 0.9754, 0.8468], ["Hf", 0.449, 0.1441, 0.926], ["O", 0.9887, 0.8377, 0.9089], ["Hf", 0.6347, 0.5071, 0.9275], ["O", 0.8315, 0.6354, 0.6705], ["Hf", 0.6447, 0.0116, 0.9393], ["O", 0.8778, 0.4776, 0.7802], ["N", 0.518, 0.3363, 0.9021], ["Hf", 0.1491, 0.1578, 0.9319], ["O", 0.4703, 0.5571, 0.9025], ["O", 0.669, 0.1666, 0.7253], ["N", 0.6456, 0.9041, 0.8998], ["O", 0.9984, 0.4594, 0.6725], ["O", 0.6321, 0.6085, 0.726], ["Hf", 0.1796, 0.4323, 0.8164], ["Hf", 0.5889, 0.4808, 0.8201], ["O", 0.1461, 0.812, 0.6732], ["Hf", 0.335, 0.2698, 0.7596], ["N", 0.3787, 0.9421, 0.9048], ["Hf", 0.8469, 0.8941, 0.9261], ["O", 0.1744, 0.3289, 0.6715], ["O", 0.1856, 0.3057, 0.8494], ["O", 0.8294, 0.5132, 0.7207], ["N", 0.6738, 0.8838, 0.7247], ["O", 0.5567, 0.8587, 0.8414], ["N", 0.6471, 0.1633, 0.9093], ["N", 0.9973, 0.337, 0.7278], ["O", 0.7602, 0.6448, 0.7806], ["Hf", 0.8433, 0.9774, 0.6943], ["O", 0.3439, 0.1731, 0.6713], ["Hf", 0.6567, 0.4784, 0.6924], ["Hf", 0.9861, 0.6778, 0.9342], ["O", 0.4951, 0.5064, 0.9586], ["O", 0.5257, 0.5263, 0.6704], ["O", 0.767, 0.5291, 0.8466]]}, "definitions": "The barrier for holes is the channel's valence edge less the insulator's, and that for electrons is the insulator's conduction edge less the channel's. By our own rule, the glass's valence edge passes over one filled level for every 20 anions, which in oxides usually puts it 0.2 to 0.7 eV under the highest, and with nitrogen can put it further. Its conduction edge passes over up to as many empty levels that are spread over fewer than ten atoms.", "run_times": ["r²SCAN and HSE06 on the channel's crystal (4 atoms): 11 s on 16 vCPUs (Intel Xeon).", "melt, quench and vibrations of the glass with PET-MAD, 6 runs (109 atoms): 1,835 to 1,954 s each on 4 vCPUs (AMD EPYC).", "r²SCAN relaxation of the glass in the DFT code, 6 runs (109 atoms): 480 to 856 s each on 16 vCPUs (Intel Xeon).", "levels of the glass in the DFT code, once with HSE06 and twice with dielectric-dependent PBE0, 6 runs (109 atoms): 718 to 1,868 s each on 16 vCPUs (Intel Xeon).", "melt and quench of the insulator on the channel with PET-MAD, 10 runs (285 atoms): 658 to 2,030 s each on 16 vCPUs (AMD EPYC, Intel Xeon).", "r²SCAN relaxation of the stack in the DFT code, 10 runs (375 atoms): 601 to 1,968 s each on 16 vCPUs (Intel Xeon)."]}